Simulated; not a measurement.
{"formula": "SrNbO2N", "space_group": "Ima2", "property": "Raman spectrum", "method": {"name": "harmonic modes at Γ, from force constants, Born charges and Raman tensors by perturbation theory in r²SCAN, with Placzek's formula for a powder's areas at 532 nm and 300 K, off resonance", "program": "The DFT code, with our own scripts for the modes, their symmetries and their areas", "known_error": "In our tests on 40 insulators, half of 110 measured Raman lines were met within 1.4%, and nine in ten within 7%; none of those crystals had an imaginary mode at Γ."}, "notes": ["Strongest means of largest area. Widths aren't calculated, and a narrow line may stand taller.", "A mode whose frequency is imaginary or zero has no Raman strength.", "Only a few kinds of bond are examined in naming a mode's motion, so it may also stretch others.", "A negative frequency is an imaginary one.", "Stability away from Γ wasn't calculated."], "caution": "Some of these results are doubtful; see the notes after them.", "values": {"lines_allowed_by_symmetry": 27, "strongest_line_cm-1": null, "strongest_line_percent_of_area": null, "strongest_line_efficiency_1e-9_per_cm_per_sr": null, "total_efficiency_1e-9_per_cm_per_sr": null, "lines": [{"frequency_cm-1": -244, "symmetry": "B1", "area_percent_of_strongest": null, "kinetic_energy_and_motion": "O 35%, Nb 33%, N 32%; stretches Nb–N and Nb–O"}, {"frequency_cm-1": 58, "symmetry": "A2", "area_percent_of_strongest": null, "kinetic_energy_and_motion": "O 67%, N 23%"}, {"frequency_cm-1": 117, "symmetry": "B2", "area_percent_of_strongest": null, "kinetic_energy_and_motion": "Nb 40%, O 32%, Sr 21%; stretches Nb–O"}, {"frequency_cm-1": 120, "symmetry": "B1", "area_percent_of_strongest": null, "kinetic_energy_and_motion": "N 34%, O 32%, Sr 23%"}, {"frequency_cm-1": 138, "symmetry": "A2", "area_percent_of_strongest": null, "kinetic_energy_and_motion": "Sr 89%"}, {"frequency_cm-1": 141, "symmetry": "B2", "area_percent_of_strongest": null, "kinetic_energy_and_motion": "Sr 83%"}, {"frequency_cm-1": 142, "symmetry": "A1", "area_percent_of_strongest": null, "kinetic_energy_and_motion": "Sr 59%, Nb 17%"}, {"frequency_cm-1": 144, "symmetry": "B1", "area_percent_of_strongest": null, "kinetic_energy_and_motion": "O 38%, Sr 35%, N 16%"}, {"frequency_cm-1": 149, "symmetry": "A1", "area_percent_of_strongest": null, "kinetic_energy_and_motion": "Sr 94%"}, {"frequency_cm-1": 174, "symmetry": "B2", "area_percent_of_strongest": null, "kinetic_energy_and_motion": "Sr 57%, O 24%"}, {"frequency_cm-1": 193, "symmetry": "A1", "area_percent_of_strongest": null, "kinetic_energy_and_motion": "O 81%"}, {"frequency_cm-1": 246, "symmetry": "A1", "area_percent_of_strongest": null, "kinetic_energy_and_motion": "Nb 40%, N 37%, O 21%"}, {"frequency_cm-1": 254, "symmetry": "B1", "area_percent_of_strongest": null, "kinetic_energy_and_motion": "O 74%, N 20%"}, {"frequency_cm-1": 254, "symmetry": "A2", "area_percent_of_strongest": null, "kinetic_energy_and_motion": "O 67%, N 33%"}, {"frequency_cm-1": 291, "symmetry": "B2", "area_percent_of_strongest": null, "kinetic_energy_and_motion": "Nb 86%"}, {"frequency_cm-1": 304, "symmetry": "B2", "area_percent_of_strongest": null, "kinetic_energy_and_motion": "O 82%, N 18%"}, {"frequency_cm-1": 337, "symmetry": "A2", "area_percent_of_strongest": null, "kinetic_energy_and_motion": "Nb 99%"}, {"frequency_cm-1": 344, "symmetry": "A1", "area_percent_of_strongest": null, "kinetic_energy_and_motion": "Nb 94%"}, {"frequency_cm-1": 421, "symmetry": "A2", "area_percent_of_strongest": null, "kinetic_energy_and_motion": "O 59%, N 40%"}, {"frequency_cm-1": 426, "symmetry": "B1", "area_percent_of_strongest": null, "kinetic_energy_and_motion": "O 82%, N 18%; stretches Nb–O"}, {"frequency_cm-1": 429, "symmetry": "A1", "area_percent_of_strongest": null, "kinetic_energy_and_motion": "O 81%, N 19%"}, {"frequency_cm-1": 460, "symmetry": "B2", "area_percent_of_strongest": null, "kinetic_energy_and_motion": "O 68%, N 32%"}, {"frequency_cm-1": 511, "symmetry": "B2", "area_percent_of_strongest": null, "kinetic_energy_and_motion": "O 58%, N 40%; stretches Nb–O"}, {"frequency_cm-1": 529, "symmetry": "B1", "area_percent_of_strongest": null, "kinetic_energy_and_motion": "N 74%, O 25%; stretches Nb–N"}, {"frequency_cm-1": 570, "symmetry": "A1", "area_percent_of_strongest": null, "kinetic_energy_and_motion": "O 83%, N 16%; stretches Nb–O"}, {"frequency_cm-1": 579, "symmetry": "B2", "area_percent_of_strongest": null, "kinetic_energy_and_motion": "O 71%, N 19%; stretches Nb–O"}, {"frequency_cm-1": 942, "symmetry": "B2", "area_percent_of_strongest": null, "kinetic_energy_and_motion": "N 70%, O 30%; stretches Nb–N"}], "optical_modes_by_where_symmetry_allows_them": {"Raman": "5A2", "Raman and infrared": "7A1 + 6B1 + 9B2"}, "mean_electronic_permittivity": 8.19}, "structure": {"cell": {"a": 5.705, "b": 5.731, "c": 8.059}, "sites": [["Sr", "4b", 0.25, 0.2464, 0], ["Nb", "4b", 0.25, 0.7353, 0.2469], ["O", "4a", 0, 0, 0.1993], ["O", "4b", 0.25, 0.6947, 0.9823], ["N", "4a", 0, 0, 0.7576]], "relaxed_in": "r²SCAN", "starting_structure": "a calculated one from the Open Quantum Materials Database"}, "ground_state": {"method": "r²SCAN", "program": "dft", "energy_above_hull_meV_per_atom": 10, "magnetic_order": "none"}, "notes_on_the_results": {"notes": ["By the unsettled areas, the line of largest area above 50 cm⁻¹, at 344 cm⁻¹ and of symmetry A1, has an efficiency of 19233 × 10⁻⁹ per cm and steradian, and 75% of the area of all the transverse lines above 50 cm⁻¹. Together, they have 25568 × 10⁻⁹ per cm and steradian.", "No strongest line or area counts as a value, since the structure is unstable as calculated.", "In the vibration at 344 cm⁻¹, with the largest move of an atom taken as 0.1 Å, the first-order changes of length include −0.02 to +0.08 Å for Nb–O (1.94 to 2.15 Å long, and changing most at 2.12), −0.07 Å for Nb–N (1.96 Å long) and −0.03 to 0.00 Å for Sr–O (2.57 to 2.88 Å long, and changing most at 2.57).", "With a least direct gap of only 0.89 eV in r²SCAN, the Raman strengths are rough, and in our test a gap of 1.2 eV gave ZnO the wrong strongest line. They grow fast as a gap narrows, so any error in the gap shows in them, and a laser of 2.33 eV that is near the real gap, or above it, gives other strengths, by resonance.", "An imaginary frequency means that in r²SCAN the crystal would distort along that vibration. Moving the atoms along the vibration at 244i cm⁻¹ would lower the space group to Cc.", "Polar modes are given at their transverse frequencies, with only the Raman area that is scattered within about 15 cm⁻¹ of those. Their longitudinal and oblique waves scatter at other frequencies, up to 976 cm⁻¹, and are left out of the lines, the total and the shares.", "The remaining notes are on the crystal's structure and ground state.", "The crystal's relaxation began in space group C2 with 10 atoms in the primitive cell, and ended within 0.03 Å of the higher symmetry of space group Ima2.", "The crystal lies 10 meV per atom above another structure of this formula, one from OQMD in space group Ima2 too but with its atoms arranged differently.", "At its size, the gap in r²SCAN is typically 20 to 40% too narrow, by our tests, and can be under half the real one."]}, "run_times": {"this_property": ["r²SCAN DFPT Γ-point phonons, permittivity and Born charges with their ground state (10 atoms, 192 k-points, 600-point k-mesh for the density and further k-points of its own for the field's response): 53 s on 16 vCPUs (AMD EPYC).", "r²SCAN DFPT Raman tensors and χ⁽²⁾ with their ground state (10 atoms, 4×4×4 k-mesh, 7×7×7 k-mesh for the density and further k-points of its own for the field's response): 15 min on 16 vCPUs (Intel Xeon).", "Together these used 4.2 vCPU-hours."]}}